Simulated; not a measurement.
{"formula": "CsBaUSe4", "space_group": "Cmcm", "property": "Bader charges", "method": {"name": "r²SCAN+rVV10, with Bader's analysis of the density", "program": "our DFT code", "known_error": "In our tests on over 100 crystals, our DFT code's and VASP's mean charges of an element differed by 0.01 e in the median, and by about 0.3 e at most, in perchlorates, where our DFT code's match a calculation with all the electrons."}, "notes": ["Sites are numbered by element in the order of the structure's list, and are given only where an element's atoms differ by 0.05 e or more.", "A Bader charge is not an oxidation state: in a salt it's usually smaller, and in an alloy it also counts how the atoms share the space.", "Our own script averages the atoms' charges, and gives any maximum of the density on a bond between two like atoms of a non-metal or metalloid to those atoms.", "The values leave out spin–orbit coupling.", "The remaining notes are on the crystal's structure and ground state.", "A partly filled 5f shell has several states in r²SCAN, and a calculation can end in one that is up to 0.1 eV per atom above the lowest, with another gap and another ranking of the magnetic orders.", "The ground state's moments on uranium are the spins alone, without the orbital moments that spin–orbit coupling brings. The real moments on uranium, and their order, may be quite different, or they may vanish.", "r²SCAN puts the filled 5f levels of uranium too high and the empty ones too low, so the real gap may be much wider than r²SCAN's.", "With spin–orbit coupling a gap in r²SCAN+rVV10 is usually too narrow, so it needn't be nearer the real one than the gap without.", "r²SCAN+rVV10 can choose the wrong magnetic order, or give one to a crystal that really has none."], "values": {"mean_charges_e": {"Cs": 0.78, "Ba": 1.54, "U": 1.96, "Se": -1.07}, "charges_of_unlike_sites_e": {"Se1": -1.16, "Se2": -1.03, "Se3": -1.05}, "mean_basin_volumes_Å3": {"Cs": 37.6, "Ba": 32.0, "U": 19.0, "Se": 39.4}}, "structure": {"cell": {"a": 7.647, "b": 16.843, "c": 7.695}, "sites": [["Cs", "4c", 0, 0.102, 0.25], ["Ba", "4c", 0, 0.3862, 0.25], ["U", "4c", 0, 0.7446, 0.25], ["Se", "4c", 0, 0.5825, 0.25], ["Se", "4c", 0, 0.9014, 0.25], ["Se", "8d", 0.25, 0.25, 0]], "relaxed_in": "r²SCAN+rVV10", "starting_structure": "a calculated one from the Alexandria database"}, "ground_state": {"method": "r²SCAN+rVV10", "program": "our DFT code", "energy_above_hull_meV_per_atom": 40, "magnetic_order": "antiferromagnetic"}, "run_times": {"this_property": ["Our DFT code, r²SCAN+rVV10 single point with Bader charges (14 atoms, 90 k-points, spin-polarised): 1.7 min on 16 vCPUs (Intel Xeon)."]}}